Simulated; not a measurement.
{"material": "Er₃Si₅ on 3C-SiC(110)", "family": "contacts to silicon carbide", "design": {"semiconductor": "3C-SiC", "face": "(110)", "contact": "Er3Si5"}, "name": "Er₃Si₅ on 3C-SiC(110)", "semiconductor": "3C-SiC", "semiconductor_face": "(110)", "contact": "Er3Si5", "contact_structure": "AlB₂ type with ordered vacancies", "contact_space_group": "P-62m", "spin": "none, so any magnetic order is left out", "terminating_element": null, "segregated_element": null, "method": "Periodic cells of alternating semiconductor and contact, each with two interfaces and its own orientation of the contact, which takes the strain. The learned potential PET-MAD chose each cell's endings and arrangement. Our DFT code then relaxed all but the semiconductor's middle in r²SCAN (PAW, 480 eV). A barrier joins r²SCAN's Fermi level to the bulk's HSE06 band edges through the electrostatic potential in that middle, with spin–orbit coupling in the valence edge. It and the interface energy are means of the cell's two interfaces. The interface energy is against the bulk semiconductor and the strained contact, whose strain energy is the learned potential's, at the chemical potentials given, which are in the middle of any range that is left free, and against the pure element for any added atoms. That with no reservoir has each cell at the potentials that favour it least, of those that the two crystals allow. A relaxation has settled once its forces are under 0.12 eV/Å and the next step promises under 0.03 eV, or once they are under 0.35 eV/Å and two steps have gained under 0.03 eV.", "check_against_measurements": {"summary": "This method failed its comparison with measurements on such contacts. Against 8 published barriers of cleanly laid or reacted contacts on bare 6H-SiC, it was 0.39 eV off (root mean square), and 0.18 eV too high on average. Seven more, on oxygen-covered 3C-SiC, were 0.71 eV too low. Over all 15, the difference between two contacts was 0.51 eV off, which is worse than the 0.41 eV of predicting none, and had the right sign in only 12 of 23 pairs that differ by 0.2 eV or more. Most compounds, and interface energies, are unchecked. The calculated gaps are 0.11 to 0.14 eV under the measured ones in Hara's thesis (Kyoto University). So these values are this method's, and aren't known to be a real contact's.", "properties": {}}, "known_limit": "Where our DFT code holds a lanthanide's 4f shell in the core, it uses pslibrary's PAW files with an added f projector. That projector was set by agreement with VASP, so a repeat in VASP isn't wholly independent.", "notes": ["with one cell, the barrier is that of the arrangement found, and another search could give a different one", "the 4f electrons of Er are held in the core, as for a trivalent atom", "every interface is clean and at 0 K; the search lets the outer 3 to 4 Å of each crystal mix, which for a reactive metal can take up most or all of the contact, as that may be only 11 Å thick", "the search is short and can miss the lowest arrangement, and the barriers have no image lowering or band bending", "the k-mesh is shifted to leave out the zone's centre, so states at a band's very edge aren't sampled; a negative barrier means that the Fermi level lies in the band, and its size is rough", "VASP supplied the band edges' small steps from the k-mesh to the true extrema, and the spin–orbit shift", "the learned potential was given Y in place of Er"], "electron_barrier_eV": 0.68, "hole_barrier_eV": 1.54, "hse06_band_gap_eV": 2.22, "interface_energy_J_per_m2": 1.58, "interface_energy_with_no_reservoir_J_per_m2": 1.65, "values_are": "means over the cells", "cells_without_a_result": 0, "barrier_standard_error_eV": 0.27, "barrier_standard_error_is": "from the 0.27 eV by which such a contact's cells usually scatter", "chemical_potentials_against_the_elements_eV": {"Si": -0.36, "C": -0.36, "Er": -1.27}, "cells": [{"contact_face": "(10-10)", "contact_strains_percent": [5.7, -5.6], "area_angstrom2": 53.6, "formula": "C56Er14Si78", "electron_barrier_eV": 0.68, "hole_barrier_eV": 1.54, "interface_energy_J_per_m2": 1.58, "k_mesh": [4, 4, 1], "largest_force_eV_per_angstrom": 0.088, "relaxation_settled": true, "thickest_mixed_layer_angstrom": 0.0, "contact_atoms": 36, "contact_atoms_over_3.6_angstrom_from_the_semiconductors": 28, "structure_from_the_learned_potential": {"lattice_angstrom": [[6.157, 4.354, 0.0], [-6.157, 4.354, 0.0], [-1.537, -2.192, 35.8]], "species": ["Er", "Er", "Si", "Si", "Si", "Si", "Er", "Er", "Si", "Si", "C", "C", "C", "C", "Si", "Si", "Si", "Si", "Si", "Si", "C", "C", "C", "C", "Si", "Si", "C", "C", "C", "C", "Si", "Si", "Si", "Si", "Si", "C", "Si", "C", "Si", "C", "Si", "C", "Si", "C", "Si", "C", "Si", "C", "Si", "C", "Si", "C", "Si", "C", "Si", "C", "Si", "C", "Si", "C", "Si", "C", "Si", "C", "Si", "C", "Si", "C", "Si", "C", "Si", "C", "Si", "C", "Si", "C", "Si", "C", "Si", "C", "Si", "C", "Si", "C", "Si", "C", "Si", "C", "Si", "C", "Si", "C", "Si", "C", "Si", "C", "Si", "C", "Si", "Si", "Si", "Si", "C", "C", "C", "C", "Si", "Si", "C", "C", "C", "C", "Si", "Si", "Si", "Si", "Si", "Si", "C", "C", "C", "C", "Si", "Si", "Er", "Er", "Si", "Si", "Si", "Si", "Er", "Er", "Er", "Er", "Si", "Si", "Si", "Si", "Er", "Er", "Si", "Si", "Si", "Si", "Si", "Si", "Er", "Er"], "cartesian_positions_angstrom": [[1.571, 2.696, -14.219], [1.571, 7.05, -14.219], [3.465, 4.882, -13.922], [-2.692, 4.882, -13.922], [-0.349, 0.529, -13.823], [-0.349, 4.882, -13.823], [-1.547, 7.041, -12.091], [-1.547, 2.687, -12.091], [1.535, 2.641, -11.293], [1.535, 6.994, -11.293], [-1.541, 5.344, -10.187], [4.616, 5.344, -10.187], [1.54, 1.208, -10.006], [1.54, 5.561, -10.007], [-3.158, 4.375, -10.0], [2.999, 4.375, -9.999], [0.077, 4.376, -10.0], [-6.079, 4.377, -10.001], [-1.539, 6.496, -8.56], [-1.54, 2.142, -8.559], [3.081, 3.264, -8.462], [-3.076, 3.265, -8.463], [-0.002, 7.619, -8.463], [-0.003, 3.265, -8.463], [1.538, 2.2, -8.424], [1.539, 6.553, -8.425], [-1.54, 1.098, -6.96], [-1.54, 5.453, -6.96], [1.538, 5.431, -6.92], [-4.618, 5.431, -6.919], [3.089, 4.354, -6.927], [-3.067, 4.354, -6.927], [-0.011, 0.0, -6.927], [-0.012, 4.353, -6.927], [1.539, 6.53, -5.385], [-0.002, 3.266, -5.387], [-1.539, 6.531, -5.4], [-3.077, 3.266, -5.387], [-1.54, 2.177, -5.4], [3.081, 3.266, -5.387], [1.539, 2.177, -5.385], [-0.002, 7.62, -5.388], [-3.079, 4.354, -3.848], [1.539, 5.442, -3.848], [0.0, 0.0, -3.848], [-1.539, 5.442, -3.848], [0.0, 4.354, -3.848], [-1.539, 1.088, -3.848], [3.079, 4.354, -3.848], [1.539, 1.088, -3.848], [-1.539, 6.531, -2.309], [-3.079, 3.265, -2.309], [1.539, 2.177, -2.309], [0.0, 7.619, -2.309], [1.539, 6.531, -2.309], [0.0, 3.265, -2.309], [-1.539, 2.177, -2.309], [3.079, 3.265, -2.309], [-6.157, 4.354, -0.77], [-1.539, 5.442, -0.77], [3.079, 4.354, -0.77], [1.539, 1.088, -0.77], [-3.079, 4.354, -0.77], [1.539, 5.442, -0.77], [0.0, 4.354, -0.77], [-1.539, 1.088, -0.77], [1.539, 2.177, 0.77], [0.0, 7.619, 0.77], [-1.539, 2.177, 0.77], [3.079, 3.265, 0.77], [-1.539, 6.531, 0.77], [-3.079, 3.265, 0.77], [1.539, 6.531, 0.77], [0.0, 3.265, 0.77], [3.079, 4.354, 2.309], [1.539, 1.088, 2.309], [0.0, 4.354, 2.309], [-1.539, 1.088, 2.309], [-6.157, 4.354, 2.309], [-1.539, 5.442, 2.309], [-3.079, 4.354, 2.309], [1.539, 5.442, 2.309], [-1.539, 2.177, 3.848], [3.079, 3.265, 3.848], [1.539, 6.531, 3.848], [0.0, 3.265, 3.848], [1.539, 2.177, 3.848], [0.0, 7.619, 3.848], [-1.539, 6.531, 3.848], [-3.079, 3.265, 3.848], [0.0, 4.352, 5.386], [-1.541, 1.088, 5.386], [-3.079, 4.354, 5.401], [1.541, 5.442, 5.386], [3.079, 4.354, 5.401], [-4.616, 5.442, 5.386], [0.0, -0.001, 5.386], [-1.541, 5.441, 5.386], [-1.551, 2.175, 6.927], [-1.551, 6.528, 6.927], [1.551, 2.175, 6.927], [1.551, 6.529, 6.927], [-0.0, 3.252, 6.918], [-0.0, 7.606, 6.918], [3.078, 3.273, 6.96], [-3.079, 3.274, 6.959], [-0.0, 4.373, 8.424], [-0.0, 0.019, 8.424], [-1.542, 5.438, 8.462], [-1.542, 1.085, 8.462], [1.541, 5.439, 8.462], [1.541, 1.086, 8.462], [3.078, 4.317, 8.56], [-3.079, 4.317, 8.56], [-1.46, 6.548, 9.999], [-1.46, 2.194, 9.999], [1.46, 6.548, 9.999], [1.459, 2.194, 9.999], [0.0, 3.381, 10.006], [0.0, 7.734, 10.006], [-3.079, 3.16, 10.185], [3.077, 3.16, 10.185], [-0.001, 4.814, 11.292], [-0.001, 0.46, 11.292], [3.073, 4.851, 12.09], [-3.084, 4.851, 12.09], [-1.889, 2.692, 13.819], [-1.889, 7.045, 13.819], [1.928, 7.046, 13.921], [1.928, 2.692, 13.921], [0.033, 4.859, 14.217], [0.033, 0.505, 14.217], [3.116, 4.87, 15.854], [-3.04, 4.87, 15.854], [-1.068, 7.048, 16.057], [-1.068, 2.694, 16.057], [1.26, 7.05, 16.27], [1.26, 2.696, 16.27], [-0.05, 0.517, 17.899], [-0.05, 4.871, 17.899], [3.506, 2.692, 17.899], [-2.652, 2.692, 17.899], [1.261, 7.048, 19.53], [1.261, 2.695, 19.53], [-1.068, 7.046, 19.74], [-1.068, 2.693, 19.74], [-3.04, 4.868, 19.944], [3.117, 4.868, 19.944]]}, "structure_relaxed_in_r2scan": {"lattice_angstrom": [[6.157, 4.354, 0.0], [-6.157, 4.354, 0.0], [-1.549, -2.171, 35.645]], "species": ["Er", "Er", "Si", "Si", "Si", "Si", "Er", "Er", "Si", "Si", "C", "C", "C", "C", "Si", "Si", "Si", "Si", "Si", "Si", "C", "C", "C", "C", "Si", "Si", "C", "C", "C", "C", "Si", "Si", "Si", "Si", "Si", "C", "Si", "C", "Si", "C", "Si", "C", "Si", "C", "Si", "C", "Si", "C", "Si", "C", "Si", "C", "Si", "C", "Si", "C", "Si", "C", "Si", "C", "Si", "C", "Si", "C", "Si", "C", "Si", "C", "Si", "C", "Si", "C", "Si", "C", "Si", "C", "Si", "C", "Si", "C", "Si", "C", "Si", "C", "Si", "C", "Si", "C", "Si", "C", "Si", "C", "Si", "C", "Si", "C", "Si", "C", "Si", "Si", "Si", "Si", "C", "C", "C", "C", "Si", "Si", "C", "C", "C", "C", "Si", "Si", "Si", "Si", "Si", "Si", "C", "C", "C", "C", "Si", "Si", "Er", "Er", "Si", "Si", "Si", "Si", "Er", "Er", "Er", "Er", "Si", "Si", "Si", "Si", "Er", "Er", "Si", "Si", "Si", "Si", "Si", "Si", "Er", "Er"], "cartesian_positions_angstrom": [[1.585, 2.655, -14.221], [1.585, 7.009, -14.221], [3.459, 4.847, -13.902], [-2.698, 4.847, -13.903], [-0.348, 0.493, -13.785], [-0.348, 4.846, -13.786], [-1.553, 7.003, -12.083], [-1.552, 2.649, -12.083], [1.533, 2.653, -11.303], [1.533, 7.007, -11.302], [-1.546, 5.344, -10.182], [4.61, 5.344, -10.183], [1.533, 1.232, -9.994], [1.535, 5.586, -9.993], [-3.179, 4.378, -10.006], [2.978, 4.377, -10.006], [0.089, 4.378, -10.008], [-6.07, 4.378, -10.009], [-1.543, 6.503, -8.55], [-1.543, 2.148, -8.551], [3.079, 3.274, -8.46], [-3.077, 3.275, -8.46], [-0.006, 7.626, -8.465], [-0.008, 3.273, -8.463], [1.536, 2.209, -8.418], [1.538, 6.562, -8.417], [-1.539, 1.103, -6.954], [-1.54, 5.453, -6.958], [1.539, 5.433, -6.917], [-4.623, 5.434, -6.918], [3.091, 4.357, -6.926], [-3.07, 4.358, -6.926], [-0.015, -0.0, -6.928], [-0.013, 4.356, -6.927], [1.538, 6.53, -5.385], [-0.001, 3.266, -5.387], [-1.54, 6.532, -5.4], [-3.079, 3.267, -5.387], [-1.54, 2.181, -5.397], [3.08, 3.266, -5.387], [1.54, 2.176, -5.385], [-0.003, 7.62, -5.387], [-3.079, 4.354, -3.848], [1.539, 5.442, -3.848], [0.0, 0.0, -3.848], [-1.539, 5.442, -3.848], [0.0, 4.354, -3.848], [-1.539, 1.088, -3.848], [3.079, 4.354, -3.848], [1.539, 1.088, -3.848], [-1.539, 6.531, -2.309], [-3.079, 3.265, -2.309], [1.539, 2.177, -2.309], [0.0, 7.619, -2.309], [1.539, 6.531, -2.309], [0.0, 3.265, -2.309], [-1.539, 2.177, -2.309], [3.079, 3.265, -2.309], [-6.157, 4.354, -0.77], [-1.539, 5.442, -0.77], [3.079, 4.354, -0.77], [1.539, 1.088, -0.77], [-3.079, 4.354, -0.77], [1.539, 5.442, -0.77], [0.0, 4.354, -0.77], [-1.539, 1.088, -0.77], [1.539, 2.177, 0.77], [0.0, 7.619, 0.77], [-1.539, 2.177, 0.77], [3.079, 3.265, 0.77], [-1.539, 6.531, 0.77], [-3.079, 3.265, 0.77], [1.539, 6.531, 0.77], [0.0, 3.265, 0.77], [3.079, 4.354, 2.309], [1.539, 1.088, 2.309], [0.0, 4.354, 2.309], [-1.539, 1.088, 2.309], [-6.157, 4.354, 2.309], [-1.539, 5.442, 2.309], [-3.079, 4.354, 2.309], [1.539, 5.442, 2.309], [-1.539, 2.177, 3.848], [3.079, 3.265, 3.848], [1.539, 6.531, 3.848], [0.0, 3.265, 3.848], [1.539, 2.177, 3.848], [0.0, 7.619, 3.848], [-1.539, 6.531, 3.848], [-3.079, 3.265, 3.848], [-0.0, 4.351, 5.388], [-1.543, 1.09, 5.39], [-3.079, 4.356, 5.4], [1.54, 5.444, 5.39], [3.077, 4.356, 5.401], [-4.618, 5.444, 5.389], [-0.002, -0.001, 5.386], [-1.541, 5.443, 5.389], [-1.555, 2.177, 6.933], [-1.554, 6.531, 6.931], [1.55, 2.178, 6.932], [1.55, 6.53, 6.933], [-0.003, 3.255, 6.922], [-0.001, 7.61, 6.92], [3.077, 3.278, 6.96], [-3.082, 3.278, 6.959], [-0.005, 4.383, 8.423], [-0.002, 0.029, 8.423], [-1.548, 5.45, 8.469], [-1.544, 1.095, 8.47], [1.539, 5.447, 8.47], [1.541, 1.095, 8.468], [3.076, 4.324, 8.558], [-3.082, 4.322, 8.558], [-1.449, 6.552, 10.016], [-1.45, 2.199, 10.017], [1.441, 6.552, 10.015], [1.443, 2.199, 10.015], [-0.003, 3.407, 10.0], [-0.004, 7.762, 10.001], [-3.084, 3.167, 10.194], [3.075, 3.167, 10.193], [-0.004, 4.827, 11.314], [-0.004, 0.475, 11.314], [3.065, 4.82, 12.103], [-3.092, 4.82, 12.103], [-1.894, 2.666, 13.816], [-1.894, 7.019, 13.816], [1.914, 7.021, 13.932], [1.914, 2.667, 13.932], [0.039, 4.83, 14.244], [0.039, 0.476, 14.244], [3.127, 4.853, 15.774], [-3.03, 4.853, 15.774], [-1.045, 7.031, 16.009], [-1.045, 2.677, 16.009], [1.269, 7.035, 16.298], [1.269, 2.681, 16.298], [-0.104, 0.5, 17.841], [-0.104, 4.853, 17.841], [3.568, 2.68, 17.842], [-2.589, 2.68, 17.842], [1.266, 7.038, 19.384], [1.266, 2.684, 19.384], [-1.047, 7.035, 19.673], [-1.047, 2.681, 19.673], [-3.032, 4.857, 19.907], [3.125, 4.857, 19.907]]}}], "notes_on_the_results": {"notes": ["the search could add or remove atoms at the chemical potentials given, as if from a reservoir, and the interface energy includes what that gained; had the two crystals been their only source, with pure elements left over, the same cells would give 1.65 J/m², or less if those elements reacted in turn"]}, "run_times": ["structure search with the learned potential PET-MAD (148 atoms): 571 s on 16 vCPUs (AMD EPYC).", "r²SCAN relaxation in our DFT code (148 atoms): 49 s on 16 vCPUs (AMD EPYC).", "r²SCAN single point in our DFT code (148 atoms): 351 s on 16 vCPUs (Intel Xeon)."]}